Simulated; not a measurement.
{"formula": "Tl2YP2S7", "space_group": "C2/c", "property": "effective masses", "method": {"name": "r²SCAN+rVV10 without spin–orbit coupling or phonons, as the bare bands' conductivity masses, averaged over each edge's carriers at 300 K", "program": "The DFT code and BoltzTraP2 26.3.1", "known_error": "In our tests against HSE06 with spin–orbit coupling, r²SCAN's mean masses were 8% off for the electrons of 12 semiconductors and 13% off for the holes of nine, which were mostly too light."}, "notes": ["A carrier's mass is the harmonic mean over directions.", "The distance to the next band is the least at one k-point, among the states within 0.1 eV of the edge.", "Spin–orbit coupling on its heavy atoms can change the masses markedly.", "Coordinates of k are in the reciprocal axes of the conventional cell.", "The remaining notes are on the crystal's structure and ground state.", "The gap in r²SCAN+rVV10 is typically 20 to 30% too narrow, by our tests."], "caution": "The crystal's structure or ground state is in some doubt; see the notes after the results.", "structure": {"cell": {"a": 22.767, "b": 6.635, "c": 18.427, "beta": 121.26}, "sites": [["Tl", "8f", 0.0112, 0.0338, 0.3797], ["Tl", "8f", 0.1825, 0.4867, 0.5251], ["Y", "8f", 0.1589, 0.4503, 0.7389], ["P", "8f", 0.0502, 0.468, 0.8104], ["P", "8f", 0.1653, 0.0113, 0.1378], ["S", "8f", 0.026, 0.4716, 0.9002], ["S", "8f", 0.0994, 0.2153, 0.8077], ["S", "8f", 0.0997, 0.2273, 0.5868], ["S", "8f", 0.1023, 0.2879, 0.3067], ["S", "8f", 0.1066, 0.265, 0.1063], ["S", "8f", 0.2221, 0.042, 0.7667], ["S", "8f", 0.231, 0.0234, 0.0941]], "relaxed_in": "r²SCAN+rVV10", "starting_structure": "a calculated one from the Materials Project"}, "values": {"electron_mass_mₑ": 0.99, "electron_masses_by_direction_mₑ": {"along b": 0.63, "at 9° from [10−1]": 0.85, "at 5° from [101]": 3.8}, "electron_density_of_states_mass_mₑ": 1.6, "effective_density_of_conduction_states_at_300_K_per_cm3": 4.9e+19, "conduction_bottom_at": "near k = (0.27, 0, 0.18)", "distance_to_the_next_conduction_band_eV": 0.0, "hole_mass_mₑ": 1.8, "hole_masses_by_direction_mₑ": {"along b": 0.94, "at 18° from a": 2.7, "at 18° from the normal to the ab plane": 3.7}, "hole_density_of_states_mass_mₑ": 2.8, "effective_density_of_valence_states_at_300_K_per_cm3": 1.1e+20, "valence_top_at": "near k = (0.56, 0, 0.11)", "distance_to_the_next_valence_band_eV": 0.0}, "ground_state": {"method": "r²SCAN+rVV10", "program": "dft", "energy_above_hull_meV_per_atom": 0, "magnetic_order": "none"}, "notes_on_the_results": {"notes": ["The remaining notes are on the crystal's structure and ground state.", "Learned potentials relaxed some other structures of this formula and put them higher, and DFT didn't calculate them, so one may still be lower."]}, "run_times": {"this_property": ["r²SCAN+rVV10 single point with band energies, 7 runs (48 atoms, 10 k-points): from 12 s (bands at 2 k-points) to 2.6 min (bands at 320 k-points) on 16 vCPUs (AMD EPYC), summing to 11 min.", "BoltzTraP2, band interpolation and Boltzmann transport (48 atoms, 14 bands, 468 irreducible k-points): 13 s on 4 vCPUs (AMD EPYC).", "Together these used 3.0 vCPU-hours."]}}